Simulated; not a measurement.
{"formula": "Ga4AsP3", "space_group": "P-43m", "property": "point defect", "of": {"defect": "P vacancy"}, "method": {"name": "DD-RSH-CAM supercell at one k-point, with the atoms held where r²SCAN left them after a search in PBEsol, and corrected for its size", "program": "VASP 6.6.1, with our DFT code for the band gap and the permittivities, and pydefect 0.10.1 for the correction", "known_error": "Seven anion vacancies' levels were 0.2 eV from measured ones on average."}, "notes": ["The remaining notes are on the crystal's structure and ground state.", "The gap in r²SCAN is typically 20 to 30% too narrow, by our tests."], "caution": "Some of these results are doubtful; see the notes after them.", "values": {"host_band_gap_eV": 1.96, "stable_charges": [3, 1, -1], "transition_levels": [{"charges": "+3/+1", "above_valence_band_eV": 0.12, "below_conduction_band_eV": 1.84}, {"charges": "+1/-1", "above_valence_band_eV": 0.85, "below_conduction_band_eV": 1.11}]}, "structure": {"cell": {"a": 5.505}, "sites": [["Ga", "4e", 0.2542, 0.2542, 0.2542], ["As", "1a", 0, 0, 0], ["P", "3c", 0, 0.5, 0.5]], "relaxed_in": "r²SCAN", "starting_structure": "an ordered model of a disordered alloy, made by putting other elements into a structure from the Materials Project or the Crystallography Open Database and relaxing it with the learned potential PET-OMat"}, "ground_state": {"method": "r²SCAN", "program": "our DFT code", "energy_above_hull_meV_per_atom": 6, "magnetic_order": "none"}, "notes_on_the_results": {"notes": ["Charges from +3 to −3 were calculated, in a supercell of 48 atoms whose images lie 9.5 Å apart. There, at one mean-value k-point, away from Γ, VASP relaxed 19 defect structures with PBEsol, and then, with r²SCAN, the best at each charge that the defect held. A relaxation stops, often at its first step in the second functional, once it is predicted to gain under 4 meV more in the first or 8 meV in the second, and that gain is counted. One that runs out of steps may have up to 50 meV left. The size correction (after Kumagai and Oba) uses a static permittivity of 11.8.", "VASP then ran DD-RSH-CAM on seven of the defect's structures and on the perfect cell, with the atoms held. Those are the states that were stable in r²SCAN or might become so, and the hybrid hasn't tested any other charge. The valence-band top is the perfect cell's highest level, moved by r²SCAN's step from its k-point to the true top, and the gap of 2.0 eV is DD-RSH-CAM's by our DFT code. DD-RSH-CAM's share of exact exchange falls from 100% at short range to 10% at long range, which is the inverse of the crystal's electronic permittivity, and is half way between at 0.4 Å.", "As the Fermi level rises through the gap, the defect's charge goes from +3 to +1, then −1. (+3/+1) lies 0.12 eV above the valence-band top and 1.84 eV below the conduction-band bottom. It takes more than one electron at once (negative U), and there the charge +2 lies 0.18 eV higher. (+1/−1) lies 0.85 eV above the valence-band top and 1.11 eV below the conduction-band bottom. It takes more than one electron at once (negative U), and there the charge 0 lies 0.19 eV higher.", "Counting from the valence-band top, the study from r²SCAN's energies, in HSE06's gap of 1.9 eV, has (+3/+1) at 0.07 eV; (+1/−1) at 0.76 eV. That puts (+3/+1) 1.87 eV and (+1/−1) 1.18 eV below HSE06's conduction-band bottom.", "At a charge of +3, its 4 nearest Ga (at first 2.37 Å away) move about 0.55 Å outwards. At a charge of +1, its 4 nearest Ga (at first 2.37 Å away) move by up to 0.5 Å outwards and 0.4 Å inwards. At a charge of −1, its 4 nearest Ga (at first 2.37 Å away) move about 0.3 Å inwards.", "That near the valence-band top, and at so high a charge, (+3/+1) may not lie in the gap at all, given the error of the correction for the cell's size."]}, "run_times": {"this_property": ["Our DFT code, r²SCAN DFPT permittivity and Born charges with their ground state (8 atoms, 5×5×5 k-mesh, 7×7×7 k-mesh for the density and further k-points of its own for the field's response): 62 s on 4 vCPUs (AMD EPYC).", "Our DFT code, RPA@r²SCAN dielectric matrix at one q-point with its ground state (8 atoms, 4 k-points, 696 empty bands, 150 eV screening cutoff): 9 s on 16 vCPUs (AMD EPYC).", "Our DFT code, DD-RSH-CAM single point (8 atoms, 54 k-points): 15 s on 16 vCPUs (AMD EPYC).", "Our DFT code, DD-RSH-CAM's screened stand-in single point with band energies (8 atoms, 54 k-points, bands at 1 k-point): 26 s on 16 vCPUs (AMD EPYC).", "Our DFT code, r²SCAN single point (8 atoms, 54 k-points): 8 s on 4 vCPUs (AMD EPYC).", "Our DFT code, HSE06 single point with band energies (8 atoms, 54 k-points, bands at 1 k-point): 14 s on 16 vCPUs (AMD EPYC).", "Our DFT code, r²SCAN single point with band energies (8 atoms, 108 k-points, bands at 4 k-points): 9 s on 4 vCPUs (AMD EPYC).", "Our DFT code, r²SCAN DFPT Γ-point phonons, permittivity and Born charges with their ground state (8 atoms, 5×5×5 k-mesh, 7×7×7 k-mesh for the density and further k-points of its own for the field's response): 32 s on 16 vCPUs (AMD EPYC).", "pydefect, finite-size charge corrections, 28 runs: 1 to 3 s each on 4 vCPUs (AMD EPYC), summing to 63 s.", "Its runs, timed or not, include those on the perfect crystal, and the semilocal search for the defect's structures."]}}